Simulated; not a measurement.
{"formula": "GdNi7O12", "space_group": "Im-3", "property": "magnetic moments under pressure", "method": {"name": "r²SCAN+U (U = 2.4 eV on Ni), from cells of slightly less and more volume with the shape and atoms relaxed, at 0 K", "program": "dft", "known_error": "In our tests of r²SCAN on three strongly magnetic metals, the net moment's fall with pressure was within 12% of the measured one in two of them, but three times too small in YFe₂, and in 29 crystals whose d ln m/d ln V was 1 or more, another meta-GGA found no magnetic order in half, and typically differed by a factor of two in the rest."}, "notes": ["The remaining notes are on the crystal's structure and ground state.", "r²SCAN+U can choose the wrong magnetic order, or give one to a crystal that really has none."], "caution": "Some of these results are doubtful; see the notes after them.", "values": {"log_moment_slope_with_log_volume": 0.87, "hydrostatic_bulk_modulus_GPa": 205}, "structure": {"cell": {"a": 7.204}, "sites": [["Gd", "2a", 0, 0, 0], ["Ni", "6b", 0, 0.5, 0.5], ["Ni", "8c", 0.25, 0.25, 0.25], ["O", "24g", 0, 0.1752, 0.3085]], "relaxed_in": "r²SCAN+U (U = 2.4 eV on Ni)", "starting_structure": "a calculated one from the Open Quantum Materials Database"}, "ground_state": {"method": "r²SCAN+U", "program": "dft", "energy_above_hull_meV_per_atom": 64, "magnetic_order": "ferromagnetic", "kind_of_order_is_decided_in_this_method": false}, "notes_on_the_results": {"notes": ["With 2% less and more volume (steps of 0.02 in ln V), and the shape and atoms relaxed, in the same magnetic order, the pressure changes by +4.31 and −3.90 GPa, which is a bulk modulus of 205 GPa.", "The integral of the spin density's size, which is 0.85 μB per atom, changes by −1.69% when squeezed and by +1.79% when stretched, so d ln m/d ln V is 0.87. The net moment doesn't change.", "Its elastic constants didn't settle whether the structure is mechanically stable, and these results are for it with its symmetry kept.", "The remaining notes are on the crystal's structure and ground state.", "The magnetic order is undecided, since the lowest states are too close to rank with confidence.", "The Ni ions lie on a symmetry axis and, by a rough count from the net moment, may have their d level partly filled, and no run started from a Jahn–Teller distortion that alternates from ion to ion. So r²SCAN+U could have missed a gap that needs such a distortion, or an order of the orbitals or charges.", "The crystal comes out as a metal with its U, which suits insulators: a U favours moments, and an order of charges or orbitals that would open a gap can be missed."]}, "run_times": {"this_property": ["r²SCAN+U relaxation in a fixed cell, 3 runs (20 atoms, 8×8×8 k-mesh, spin-polarised, 3 steps): 29 to 33 s each on 16 vCPUs (AMD EPYC), summing to 94 s."]}}